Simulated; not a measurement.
{"formula": "TiNb3Ga2C2", "space_group": "P3m1", "property": "plasma frequency and Fermi velocity", "method": {"name": "r²SCAN", "program": "The DFT code and BoltzTraP2 26.3.1", "known_error": "In our tests on 28 metals, its plasma frequencies missed the measured ones by 13% in the median and were mostly too high, most of all in the magnets Fe and FeSn, at 1.7 and 2.6 times the measured."}, "notes": ["BoltzTraP2 interpolated the bands from 550 irreducible k-points. The sums over the Fermi surface are at 300 K, without spin–orbit coupling. The plasma frequency is Drude's, unscreened. All electrons are taken to have one mean free path λ, which isn't calculated. Correlations that make electrons heavier are left out."], "structure": {"cell": {"a": 3.109, "c": 13.576}, "sites": [["Ti", "1a", 0, 0, 0], ["Nb", "1a", 0, 0, 0.32], ["Nb", "1b", "1/3", "2/3", 0.5017], ["Nb", "1b", "1/3", "2/3", 0.8242], ["Ga", "1a", 0, 0, 0.6628], ["Ga", "1b", "1/3", "2/3", 0.1586], ["C", "1c", "2/3", "1/3", 0.4107], ["C", "1c", "2/3", "1/3", 0.918]], "relaxed_in": "r²SCAN", "starting_structure": "a calculated one from the Open Quantum Materials Database"}, "values": {"plasma_frequency_eV": 3.49, "rms_fermi_velocity_1e5_m_per_s": 4.29, "resistivity_times_mean_free_path_1e-16_ohm_m2": 19.1, "lowest_plasma_frequency_eV": 2.25, "highest_plasma_frequency_eV": 3.96, "resistivity_times_mean_free_path_along_best_axis_1e-16_ohm_m2": 15.4, "resistivity_times_mean_free_path_along_worst_axis_1e-16_ohm_m2": 37.0}, "ground_state": {"method": "r²SCAN", "program": "dft", "energy_above_hull_meV_per_atom": 0, "magnetic_order": "none"}, "notes_on_the_results": {"notes": ["The plasma frequency is 3.96 eV in the ab plane and 2.25 along c, with a root mean square of 3.49. On their own k-mesh, these sums have 0.36 states per eV and atom at the Fermi level.", "The resistivity times λ is 15.4 × 10⁻¹⁶ Ω m² in the ab plane and 37.0 along c, with a harmonic mean of 19.1."]}, "run_times": {"this_property": ["r²SCAN single point with band energies, 2 runs (8 atoms, 441 k-points): 17 s (bands at 100 k-points) and 25 s (bands at 181 k-points) on 4 vCPUs (AMD EPYC).", "r²SCAN single point with band energies, 3 runs (8 atoms, 441 k-points): from 14 s to 18 s (both of those: bands at 320 k-points) on 16 vCPUs (AMD EPYC), summing to 48 s.", "BoltzTraP2, band interpolation and Boltzmann transport, 3 runs (8 atoms, 6 bands): from 4 s (181 irreducible k-points) to 6 s (550 irreducible k-points) on 4 vCPUs (AMD EPYC), summing to 15 s.", "Together these used 17 vCPU-minutes."]}}